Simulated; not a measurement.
{"formula": "YPd2GaSi", "space_group": "P4/nmm", "property": "Bader charges", "method": {"name": "r²SCAN, with Bader's analysis of the density", "program": "our DFT code", "known_error": "In our tests on over 100 crystals, our DFT code's and VASP's mean charges of an element differed by 0.01 e in the median, and by about 0.3 e at most, in perchlorates, where our DFT code's match a calculation with all the electrons."}, "notes": ["Sites are numbered by element in the order of the structure's list, and are given only where an element's atoms differ by 0.05 e or more.", "A Bader charge is not an oxidation state: in a salt it's usually smaller, and in an alloy it also counts how the atoms share the space.", "Our own script averages the atoms' charges, and gives any maximum of the density on a bond between two like atoms of a non-metal or metalloid to those atoms.", "Electrons between the atoms, as in an electride, count as an atom's unless the density has a maximum there."], "structure": {"origin_choice": 2, "cell": {"a": 4.14, "c": 10.29}, "sites": [["Y", "2c", 0.25, 0.25, 0.2475], ["Pd", "2a", 0.75, 0.25, 0], ["Pd", "2c", 0.25, 0.25, 0.6438], ["Ga", "2b", 0.75, 0.25, 0.5], ["Si", "2c", 0.25, 0.25, 0.8714]], "relaxed_in": "r²SCAN", "starting_structure": "a calculated one from the Open Quantum Materials Database"}, "values": {"mean_charges_e": {"Y": 1.8, "Pd": -1.11, "Ga": 0.14, "Si": 0.28}, "charges_of_unlike_sites_e": {"Pd1": -0.87, "Pd2": -1.35}, "mean_basin_volumes_Å3": {"Y": 15.5, "Pd": 21.0, "Ga": 15.9, "Si": 14.9}}, "ground_state": {"method": "r²SCAN", "program": "our DFT code", "energy_above_hull_meV_per_atom": 0, "magnetic_order": "none"}, "run_times": {"this_property": ["Our DFT code, r²SCAN single point with Bader charges (10 atoms, 486 k-points): 32 s on 4 vCPUs (AMD EPYC)."]}}